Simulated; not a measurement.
{"formula": "C12H16CoN2O8", "space_group": "Imm2", "property": "orbital make-up of the electronic states", "method": {"name": "r²SCAN+rVV10, with Löwdin's projections of the states", "program": "our DFT code", "known_error": "In our tests on 61 crystals, our DFT code and VASP agreed within 0.05 eV on a centre and 1 point on a share nine times in ten, but another choice of orbitals often changes a share by 10 to 60% of itself, and typically moves a centre by 0.1 eV, or by 0.3 for an early metal's d and 0.7 for a metal's p."}, "notes": ["Our DFT code projects the states on free atoms' orbitals, made orthogonal by Löwdin's method, and our own script averages over energy, so counts and shares are approximate.", "A shell's centre is the mean energy of the middle 80% of its filled states, over all its element's atoms, and its marks are the means around their 10% and 90% points. Its count includes its share of the bonds, so a formally empty shell has one too.", "What a shell has below the lowest energy that is counted, as in the 2s bands of N, O and F, is left out, so its count can be short.", "Energies are from the valence-band top, and states are counted down to −12 eV. A shell may have gaps between its marks, so its centre is a mean and needn't be a level. Weight in a distant band can pull a mark far out, and the centre too.", "The shares of the highest filled and the lowest empty state are means over any states that are degenerate with them. Those within 0.3 eV can differ, since a flatter band nearby can outweigh that state.", "The rest of the states lies in shells that aren't named, such as most elements' outer s, or in no orbital, as between the atoms. Most metals' empty p shells aren't projected on, so their neighbours' counts and shares take in part of that weight.", "The remaining notes are on the crystal's structure and ground state.", "Without a U, the gap in r²SCAN+rVV10 of a compound with moments on an open d shell can be several times too narrow.", "r²SCAN+rVV10 can choose the wrong magnetic order, or give one to a crystal that really has none."], "caution": "The crystal's structure or ground state is in some doubt; see the notes after the results.", "structure": {"cell": {"a": 9.365, "b": 10.174, "c": 7.109}, "sites": [["N", "2a", 0, 0, -0.012], ["N", "2a", 0, 0, 0.381], ["H", "4c", 0.2205, 0, 0.0072], ["H", "4c", 0.2215, 0, 0.3593], ["H", "4d", 0, 0.2572, 0.3971], ["H", "4d", 0, 0.3777, 0.695], ["H", "8e", 0.1454, 0.2106, 0.7952], ["H", "8e", 0.2378, 0.1594, 0.6172], ["Co", "2a", 0, 0, 0.6846], ["C", "4c", 0.1217, 0, 0.0866], ["C", "4c", 0.1219, 0, 0.2818], ["C", "4d", 0, 0.3509, 0.0479], ["C", "4d", 0, 0.3637, 0.3955], ["C", "4d", 0, 0.4313, 0.2251], ["C", "4d", 0, 0.4318, 0.5644], ["O", "8e", 0.1192, 0.3181, 0.9801], ["O", "8e", 0.1518, 0.1443, 0.6949]], "relaxed_in": "r²SCAN+rVV10", "starting_structure": "a measured one from the Crystallography Open Database"}, "values": {"filled_shells": {"N 2p": {"electrons_per_atom": 3.2, "centre_eV": -5.35, "lower_mark_eV": -9.0, "upper_mark_eV": -2.5}, "H 1s": {"electrons_per_atom": 0.5, "centre_eV": -7.33, "lower_mark_eV": -9.8, "upper_mark_eV": -4.0}, "Co 3d": {"electrons_per_atom": 7.2, "centre_eV": -1.83, "lower_mark_eV": -5.4, "upper_mark_eV": 0.0}, "C 2p": {"electrons_per_atom": 2.5, "centre_eV": -5.72, "lower_mark_eV": -9.9, "upper_mark_eV": -1.9}, "O 2p": {"electrons_per_atom": 4.9, "centre_eV": -4.83, "lower_mark_eV": -8.9, "upper_mark_eV": -2.1}}, "shares_within_0.3_eV_of_the_valence_band_top_percent": {"Co 3d": 90, "O 2p": 5, "C 2p": 3, "N 2p": 1, "the rest": 1}, "shares_within_0.3_eV_of_the_conduction_band_bottom_percent": {"N 2p": 35, "Co 3d": 34, "C 2p": 26, "O 2p": 2, "the rest": 3}, "shares_of_the_highest_filled_state_percent": {"Co 3d": 93, "O 2p": 5, "C 2p": 1, "the rest": 1}, "shares_of_the_lowest_empty_state_percent": {"Co 3d": 94, "O 2p": 5, "the rest": 1}}, "ground_state": {"method": "r²SCAN+rVV10", "program": "our DFT code", "energy_above_hull_meV_per_atom": 151, "magnetic_order": "antiferromagnetic"}, "notes_on_the_results": {"notes": ["The remaining notes are on the crystal's structure and ground state.", "In its magnetic order, a distortion strains the crystal by up to 0.4% and shifts atoms by up to 0.01 Å, which is averaged out in the structure that is given."]}, "run_times": {"this_property": ["Our DFT code, r²SCAN+rVV10 single point with density of states (78 atoms, 48 k-points, 320-point k-mesh for the density of states, spin-polarised): 8.2 min on 16 vCPUs (AMD EPYC)."]}}